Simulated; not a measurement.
{"material": "ZrO2 with Si on 12.5% of the cation sites, with the dopants filling adjacent cation planes in turn, normal to the polar phase's a axis, stress-free", "series": ["ZrO2 with 4 Si on cation sites, in a cell of 32 formula units, stress-free: the dopants' arrangement changes", "ZrO2 with 4 X on cation sites, in a cell of 32 formula units, with the dopants filling adjacent cation planes in turn, normal to the polar phase's a axis, stress-free: the element X changes"], "method": "Plane-wave PAW DFT in our DFT code, with static nuclei, in a neutral periodic cell of 32 formula units, Zr28Si4O64. Structures were searched with the learned potential PET-MAD, which also proposed the steps, and relaxed on r²SCAN+rVV10's forces at the k-point (¼, ¼, ¼). Values in r²SCAN, PBEsol and LDA are each relaxed again in that functional, on its own lattice, and HSE06's are single points on the r²SCAN+rVV10 structures. Energies, gaps and charges are taken on four k-points that include Γ, after a search for lower electronic states, which also tries spin in the main method, and in the others if the gap is narrow. A gap is between the last filled and the first empty level there, a defect's included. The smooth cutoff is centred at 570 eV, or 510 eV in HSE06. The cell's edges are free and its angles held, but for the monoclinic phase's own. The polar phase's long axis is a, its polar and spacer layers alternate along b, and its polar axis is c. Space groups are those of the pure oxides. Each phase was tested for a plateau by relaxing its atoms further, towards 0.001 eV/Å, and then its cell if they moved, and any fall of over 0.5 meV per formula unit was kept. Coordinations are Hoppe's effective ones, with their weighted bond lengths. The search for the tetragonal phase leans against forms in which Hf and Zr lose their eighth bond, and of two searches for a sevenfold phase, one that keeps it whole is preferred to one that half collapses. Two cells' levels are lined up by the mean electrostatic potential at their O atoms. There is no vibrational, surface or interface energy.", "known_errors": ["The checks against measurements give mean differences, for r²SCAN+rVV10 unless another method is named. Our marks were set beforehand. A value's is in brackets, and changes between compositions or stresses have to be within 50% of their size, with 80% going the right way.", "The polar phase's lattice constants, against measured ones of HfO2 with Ce, Y or Zr and of ZrO2: 0.6% off on 16 values (mark 1%). This met our marks.", "The HSE06 gap, against a film of Hf0.5Zr0.5O2: 6% too high on 1 value (mark 10%). This met our marks.", "The tetragonal phase's energy over the monoclinic's at 0 K, against the heats of that change in hot HfO2 and ZrO2: 28% too high on 2 values (mark 30%); the change is 98% off. This missed our marks.", "Whether the dopants with which one lab found a high remanent polarisation (Y, La, Sr, Ba, Nd, Sm and Er) favour polar over monoclinic HfO2, at 6.25%, more than those with a low one (Al, Ga, In, Mg, Co and Ni): 42 of 42 pairs go the right way. This met our marks. The order within either group wasn't tested.", "Which way HfO2's phases move with more Y, Sr, Ba, Mg or Ce, against experiment: 5 of 6 go the right way. This met our marks. The wrong one is Mg's.", "Other dopants weren't checked, nor the effects of vacancies or strain.", "VASP's r²SCAN+rVV10 differs by 6% on 23 energies (of 36 meV per formula unit on average).", "In undoped crystals, on 33 energies (of 47 meV per formula unit on average), the differences from the RPA are 6% for r²SCAN+rVV10, 33% for r²SCAN, 13% for PBEsol, 35% for LDA and 50% for HSE06.", "A doped cell's stress-free phases are searched twice, the second time harder. So a lower form may remain.", "Another quasi-random arrangement of the dopants changed 84 energies between phases by 24% on average, and 28 meV per formula unit at most."], "doubts": ["Some of these results are doubtful; see the notes after them."], "energy_over_the_polar_phase_meV_per_formula_unit": {"monoclinic (P2₁/c)": {"r²SCAN+rVV10": -15.2, "r²SCAN": -33.3, "PBEsol": -24.6, "LDA": -7.8, "HSE06": -45.3, "methods_agree_on_the_sign": "yes"}, "antipolar orthorhombic (Pbca)": {"r²SCAN+rVV10": 46.9, "r²SCAN": 49.3, "PBEsol": 48.9, "HSE06": 54.2, "methods_agree_on_the_sign": "yes among these, but there is no value in LDA"}, "tetragonal (P4₂/nmc)": {"r²SCAN+rVV10": -56.5, "r²SCAN": -61.3, "PBEsol": -39.3, "LDA": -41.4, "HSE06": -58.3, "methods_agree_on_the_sign": "yes"}}, "lowest_of_these": {"r²SCAN+rVV10": "tetragonal", "r²SCAN": "tetragonal", "PBEsol": "tetragonal", "LDA": "tetragonal", "HSE06": "tetragonal"}, "phases": {"polar orthorhombic (Pca2₁)": {"search": "PET-MAD relaxed 99 starts, of which 83 kept this phase, and r²SCAN+rVV10 refined 5.", "r²SCAN+rVV10": {"a_b_c_A": [5.205, 5.016, 5.059], "volume_per_cation_site_A3": 33.02, "by_element": {"Si": {"coordination": 5.1, "bond_A": 1.773, "bader_charge_e": 3.3}, "Zr": {"coordination": 6.5, "bond_A": 2.136, "bader_charge_e": 2.69}, "O": {"coordination": 2.9, "bond_A": 2.049, "bader_charge_e": -1.38}}, "mean_anion_shifts_from_fluorite_A": {"tetragonal_along_a": 0.348, "polar_along_c": 0.185, "antipolar_along_c": 0.305}, "rms_shift_from_the_pure_phase_A": 0.26}, "r²SCAN": {"a_b_c_A": [5.221, 5.027, 5.073]}, "PBEsol": {"a_b_c_A": [5.193, 5.009, 5.049]}, "LDA": {"a_b_c_A": [5.144, 4.975, 5.012]}, "gap_eV": {"r²SCAN+rVV10": 3.99, "r²SCAN": 3.98, "PBEsol": 3.49, "LDA": 3.51, "HSE06": 5.14}}, "monoclinic (P2₁/c)": {"search": "PET-MAD relaxed 51 starts, of which 50 kept this phase, and r²SCAN+rVV10 refined 3.", "r²SCAN+rVV10": {"a_b_c_A": [5.314, 5.147, 5.095], "angles_deg": [90.0, 90.0, 99.4], "volume_per_cation_site_A3": 34.37, "by_element": {"Si": {"coordination": 4.6, "bond_A": 1.726, "bader_charge_e": 3.3}, "Zr": {"coordination": 6.4, "bond_A": 2.126, "bader_charge_e": 2.68}, "O": {"coordination": 2.9, "bond_A": 2.037, "bader_charge_e": -1.38}}}, "r²SCAN": {"a_b_c_A": [5.328, 5.16, 5.112], "angles_deg": [90.0, 90.0, 99.5]}, "PBEsol": {"a_b_c_A": [5.3, 5.136, 5.1], "angles_deg": [90.0, 90.0, 99.7]}, "LDA": {"a_b_c_A": [5.254, 5.097, 5.059], "angles_deg": [90.0, 90.0, 99.7]}, "gap_eV": {"r²SCAN+rVV10": 3.85, "r²SCAN": 3.86, "PBEsol": 3.37, "LDA": 3.37, "HSE06": 4.99}, "last_filled_and_first_empty_levels'_shifts_from_the_polar_phase_eV": {"HSE06": [0.12, -0.03]}}, "antipolar orthorhombic (Pbca)": {"search": "PET-MAD relaxed 67 starts, of which 52 kept this phase, and r²SCAN+rVV10 refined 4.", "r²SCAN+rVV10": {"a_b_c_A": [5.153, 5.017, 5.087], "volume_per_cation_site_A3": 32.88, "by_element": {"Si": {"coordination": 4.5, "bond_A": 1.731, "bader_charge_e": 3.29}, "Zr": {"coordination": 6.7, "bond_A": 2.143, "bader_charge_e": 2.69}, "O": {"coordination": 2.9, "bond_A": 2.047, "bader_charge_e": -1.38}}}, "r²SCAN": {"a_b_c_A": [5.162, 5.031, 5.104]}, "PBEsol": {"a_b_c_A": [5.145, 5.007, 5.073]}, "gap_eV": {"r²SCAN+rVV10": 3.8, "r²SCAN": 3.79, "PBEsol": 3.32, "HSE06": 4.94}, "last_filled_and_first_empty_levels'_shifts_from_the_polar_phase_eV": {"HSE06": [0.08, -0.13]}}, "tetragonal (P4₂/nmc)": {"search": "PET-MAD relaxed 115 starts, of which 115 kept this phase, and r²SCAN+rVV10 refined 2.", "r²SCAN+rVV10": {"a_b_c_A": [5.153, 5.095, 5.083], "volume_per_cation_site_A3": 33.36, "by_element": {"Si": {"coordination": 4.0, "bond_A": 1.656, "bader_charge_e": 3.3}, "Zr": {"coordination": 6.6, "bond_A": 2.145, "bader_charge_e": 2.7}, "O": {"coordination": 2.7, "bond_A": 2.018, "bader_charge_e": -1.39}}, "rms_shift_from_the_pure_phase_A": 0.41, "share_of_Hf_and_Zr_with_eight_bonds_of_those_that_vacancies_allow": 0.5}, "r²SCAN": {"a_b_c_A": [5.176, 5.107, 5.096]}, "PBEsol": {"a_b_c_A": [5.139, 5.089, 5.072]}, "LDA": {"a_b_c_A": [5.081, 5.052, 5.031]}, "gap_eV": {"r²SCAN+rVV10": 4.39, "r²SCAN": 4.36, "PBEsol": 3.9, "LDA": 3.92, "HSE06": 5.53}, "last_filled_and_first_empty_levels'_shifts_from_the_polar_phase_eV": {"HSE06": [-0.16, 0.23]}}, "non-polar orthorhombic (Pbcn)": {"search": "PET-MAD relaxed 67 starts, of which 49 kept this phase, and r²SCAN+rVV10 refined 2.", "not_found": "In r²SCAN+rVV10 it relaxed to a structure nearer to the polar phase. It ended 0.28 Å rms from the pure polar phase, with 3 atoms over 0.7 Å from its sites, and 30% of the way to the Pbcn phase. That end lies at +8.7 meV per formula unit from the polar phase."}}, "r²SCAN+rVV10_structure_of_the_polar_phase": {"cell_A": [[10.41, 0.0, 0.0], [0.0, 10.032, 0.0], [0.0, 0.0, 10.117]], "fractional_positions": {"Si": "0.0214 0.9776 0.0276; 0.0266 0.9629 0.5405; 0.9805 0.2763 0.2721; 0.9615 0.7538 0.7779", "Zr": "0.9884 0.2296 0.7231; 0.0088 0.5114 0.9912; 0.0214 0.5193 0.5100; 0.9811 0.7361 0.2549; 0.2182 0.0204 0.2447; 0.2335 0.0059 0.7538; 0.2559 0.2422 0.9909; 0.2575 0.2441 0.4894; 0.2332 0.5064 0.2452; 0.2415 0.5061 0.7463; 0.2565 0.7491 0.9980; 0.2679 0.7466 0.4960; 0.5125 0.0152 0.9964; 0.5154 0.0122 0.4916; 0.4837 0.2429 0.2435; 0.4863 0.2415 0.7411; 0.5113 0.5066 0.9972; 0.5208 0.5069 0.4982; 0.4835 0.7431 0.2466; 0.4893 0.7436 0.7514; 0.7436 0.0126 0.2379; 0.7347 0.0090 0.7428; 0.7813 0.2351 0.9908; 0.7726 0.2353 0.4794; 0.7375 0.5063 0.2488; 0.7483 0.4977 0.7557; 0.7563 0.7517 0.0057; 0.7692 0.7525 0.5114", "O": "0.1234 0.1099 0.0813; 0.1121 0.1837 0.3293; 0.1252 0.1032 0.5981; 0.1344 0.1738 0.8395; 0.0669 0.3888 0.1787; 0.1873 0.4176 0.4233; 0.0819 0.3941 0.6617; 0.1791 0.4256 0.9313; 0.1276 0.6399 0.1198; 0.1166 0.6516 0.3728; 0.1636 0.6252 0.6109; 0.0927 0.6638 0.8541; 0.0586 0.8998 0.1699; 0.1613 0.9220 0.4390; 0.0560 0.8771 0.6849; 0.1621 0.9223 0.9343; 0.3772 0.1111 0.1215; 0.3583 0.1066 0.3695; 0.3841 0.1062 0.6207; 0.3667 0.1058 0.8718; 0.3214 0.3472 0.1664; 0.4331 0.3389 0.4220; 0.3235 0.3442 0.6634; 0.4253 0.3459 0.9140; 0.3815 0.6123 0.1206; 0.3669 0.6066 0.3721; 0.4024 0.6123 0.6243; 0.3584 0.6149 0.8738; 0.3083 0.8461 0.1797; 0.4317 0.8458 0.4218; 0.3178 0.8431 0.6758; 0.4211 0.8494 0.9236; 0.6382 0.1483 0.1164; 0.6168 0.1410 0.3645; 0.6412 0.1449 0.6147; 0.6159 0.1431 0.8677; 0.5736 0.4086 0.1739; 0.6836 0.4016 0.4167; 0.5777 0.4064 0.6768; 0.6834 0.4061 0.9286; 0.6330 0.6426 0.1262; 0.6174 0.6450 0.3758; 0.6549 0.6335 0.6283; 0.6118 0.6413 0.8779; 0.5688 0.9098 0.1696; 0.6912 0.9156 0.4243; 0.5749 0.9010 0.6612; 0.6744 0.9086 0.9191; 0.8851 0.0628 0.0755; 0.8731 0.1444 0.3234; 0.8983 0.0761 0.5871; 0.8610 0.1258 0.8385; 0.8423 0.3311 0.1691; 0.9376 0.3575 0.4089; 0.8302 0.3474 0.6451; 0.9234 0.3622 0.8917; 0.8828 0.6006 0.1302; 0.8644 0.6153 0.3883; 0.9199 0.6306 0.6487; 0.8627 0.6332 0.8779; 0.8127 0.8308 0.1893; 0.9372 0.8591 0.4475; 0.8239 0.8324 0.7077; 0.9380 0.8578 0.9328"}}, "notes_on_the_results": {"doubts": ["In LDA, the antipolar phase distorted past our own limits for counting it as that phase. It ended 0.27 Å rms from the pure antipolar phase, with 4 atoms over 0.7 Å from its sites, and 9% of the way to the polar phase.", "The cell that is listed as tetragonal is so only on average. It has distorted with the cell's own period, and only 50% of the Hf and Zr that could have eight bonds keep them. An undistorted tetragonal phase would lie higher."]}, "run_times": ["one phase's search with PET-MAD, and its r²SCAN+rVV10 relaxations in our DFT code, 10 runs (96 atoms): 161 to 1,367 s each on 8 vCPUs (AMD EPYC, Intel Xeon).", "tighter r²SCAN+rVV10 relaxations of the phases in our DFT code, 4 runs (96 atoms): 46 to 115 s each on 8 vCPUs (AMD EPYC, Intel Xeon).", "r²SCAN+rVV10 single points in our DFT code, with a search for lower electronic states and Bader charges (96 atoms): 848 s on 8 vCPUs (Intel Xeon).", "the phases, bands and saddle relaxed again in r²SCAN, in our DFT code, with steps from PET-MAD (96 atoms): 206 s on 8 vCPUs (Intel Xeon).", "tighter r²SCAN relaxations of the phases in our DFT code (96 atoms): 199 s on 8 vCPUs (Intel Xeon).", "r²SCAN single points in our DFT code, with a search for lower electronic states (96 atoms): 289 s on 8 vCPUs (Intel Xeon).", "the phases, bands and saddle relaxed again in PBEsol, in our DFT code, with steps from PET-MAD (96 atoms): 221 s on 8 vCPUs (Intel Xeon).", "tighter PBEsol relaxations of the phases in our DFT code (96 atoms): 259 s on 8 vCPUs (Intel Xeon).", "PBEsol single points in our DFT code, with a search for lower electronic states (96 atoms): 154 s on 8 vCPUs (Intel Xeon).", "the phases, bands and saddle relaxed again in LDA, in our DFT code, with steps from PET-MAD (96 atoms): 201 s on 8 vCPUs (Intel Xeon).", "tighter LDA relaxations of the phases in our DFT code (96 atoms): 164 s on 8 vCPUs (Intel Xeon).", "LDA single points in our DFT code, with a search for lower electronic states (96 atoms): 68 s on 8 vCPUs (Intel Xeon).", "HSE06 single points in our DFT code, with a search for lower electronic states (96 atoms): 1,690 s on 16 vCPUs (Intel Xeon)."]}